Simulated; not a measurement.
{"formula": "TiTaO4", "space_group": "Cmm2", "property": "electronic permittivity and Born charges", "method": {"name": "HSE06 perturbation theory, with the ions held, on the structure from r²SCAN+U (U = 1.4 eV on Ti), in its magnetic order and averaged over that order's domains", "program": "dft", "known_error": "In our tests of HSE06 on 15 magnetic insulators, beside four in which it gave no value or didn't finish, the electronic permittivity was typically 6% from the measured one, and no crystal's mean error was much over 10%, except in two compounds of Eu, whose values were 20 and 51% too high."}, "notes": ["The indices and the reflectance, at normal incidence, hold well below the gap and above the vibrations, and the polarisability is by Clausius and Mossotti's relation. A single permittivity is a mean over directions, and the single index and the reflectance follow from the mean electronic permittivity. The principal indices are listed lowest first, and the birefringence is their spread.", "Tensors have x along a and y in the plane of a and b, and a Born tensor is that of the atom at its site's listed position, with a row for each direction of the field. An element's sites are numbered in the structure's order.", "The values leave out spin–orbit coupling.", "The remaining notes are on the crystal's structure and ground state.", "r²SCAN+U can choose the wrong magnetic order, or give one to a crystal that really has none.", "A U can give moments to a compound with one d electron that really has none, as it does the metal SrVO₃, and VO₂, whose ions really pair."], "caution": "Some of these results are doubtful; see the notes after them.", "values": {"electronic_permittivity": 5.26, "refractive_index": 2.29, "principal_refractive_indices": [2.145, 2.356, 2.371], "birefringence": 0.226, "reflectance_below_the_gap": 0.154, "electronic_polarisability_Å3_per_formula_unit": 9.6, "electronic_permittivity_tensor": [[5.62, 0, 0], [0, 4.6, 0], [0, 0, 5.55]], "born_charges_e": [{"site": "Ti1", "mean": 4.48, "tensor": [[4.86, 0, 0], [0, 4.03, 0], [0, 0, 4.54]]}, {"site": "Ti2", "mean": 3.8, "tensor": [[2.64, 0, 0], [0, 5.32, 0], [0, 0, 3.43]]}, {"site": "Ti3", "mean": 3.84, "tensor": [[5.44, 0, 0], [0, 2.66, 0], [0, 0, 3.42]]}, {"site": "Ta1", "mean": 7.64, "tensor": [[7.63, 0, 0], [0, 7.55, 0], [0, 0, 7.75]]}, {"site": "Ta2", "mean": 7.68, "tensor": [[10.09, 0, 0], [0, 5.19, 0], [0, 0, 7.75]]}, {"site": "Ta3", "mean": 6.78, "tensor": [[6.22, 0, 0], [0, 6.04, 0], [0, 0, 8.1]]}, {"site": "O1", "mean": -2.72, "tensor": [[-3.92, 0, -1.7], [0, -1.28, 0], [-0.57, 0, -2.95]]}, {"site": "O2", "mean": -2.76, "tensor": [[-4.05, 0, 0.8], [0, -1.26, 0], [0.41, 0, -2.98]]}, {"site": "O3", "mean": -3.29, "tensor": [[-6.36, 0, -1.27], [0, -1.13, 0], [0.02, 0, -2.37]]}, {"site": "O4", "mean": -2.7, "tensor": [[-1.46, 0, 0], [0, -3.81, 0.57], [0, 0.21, -2.83]]}, {"site": "O5", "mean": -2.88, "tensor": [[-1.29, 0, 0], [0, -4.54, -0.74], [0, -0.38, -2.8]]}, {"site": "O6", "mean": -2.77, "tensor": [[-1.36, 0, 0], [0, -3.38, 0.43], [0, 0.3, -3.57]]}]}, "structure": {"cell": {"a": 6.649, "b": 6.706, "c": 9.225}, "sites": [["Ti", "2a", 0, 0, 0], ["Ti", "2a", 0, 0, 0.3238], ["Ti", "2b", 0, 0.5, 0.4941], ["Ta", "2a", 0, 0, 0.6552], ["Ta", "2b", 0, 0.5, 0.1708], ["Ta", "2b", 0, 0.5, 0.8311], ["O", "4d", 0.1999, 0, 0.8224], ["O", "4d", 0.2003, 0, 0.5033], ["O", "4d", 0.2051, 0, 0.1549], ["O", "4e", 0, 0.2991, 0.3221], ["O", "4e", 0, 0.2977, 0.6703], ["O", "4e", 0, 0.3103, 0.9923]], "relaxed_in": "r²SCAN+U (U = 1.4 eV on Ti)", "starting_structure": "a guess, made by putting other elements into another crystal's structure, and relaxing or resizing it with learned potentials"}, "ground_state": {"method": "r²SCAN+U", "program": "dft", "energy_above_hull_meV_per_atom": 9, "magnetic_order": "antiferromagnetic", "kind_of_order_is_decided_in_this_method": false}, "notes_on_the_results": {"notes": ["Where the gap without exact exchange is narrow or closed, as it is here, HSE06's electronic permittivity can be far off.", "The structure's stability wasn't tested in HSE06. In r²SCAN+U a vibration at Γ is imaginary, at 580i cm⁻¹.", "The remaining notes are on the crystal's structure and ground state.", "The crystal lies 9 meV per atom above another structure of this formula, one from the Materials Project in space group I4_1md.", "The magnetic order is undecided, since the lowest states are too close to rank with confidence.", "The gap depends on the order: in r²SCAN+U and on the same k-points, another state, with a net moment of 1.0 μB per formula unit, has a gap that is 0.29 eV narrower."]}, "run_times": {"this_property": ["HSE06 single point (36 atoms, 20 k-points, spin-polarised): 93 min on 16 vCPUs (AMD EPYC).", "HSE06 DFPT permittivity and Born charges with their ground state (36 atoms, 20 k-points, further k-points of its own for the field's response, spin-polarised): 26 min on 32 vCPUs (AMD EPYC).", "Together these used 38 vCPU-hours."]}}